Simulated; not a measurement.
{"formula": "Na2Ta4O11", "space_group": "R-3c", "property": "point defect", "of": {"defect": "interstitial H"}, "method": {"name": "DD-RSH-CAM supercell at one k-point, with the atoms held where r²SCAN left them after a search in PBEsol, and corrected for its size", "program": "VASP 6.6.1, with our DFT code for the band gap and the permittivities, and pydefect 0.10.1 for the correction", "known_error": "Hydrogen's levels were 0.13 eV from measured ones on average in eight semiconductors, though in wide gaps it came out deep where a shallow state is also seen."}, "notes": ["Charges from +1 to −1 were calculated, in a supercell of 102 atoms whose images lie 10.8 Å apart. There, at one mean-value k-point, away from Γ, VASP relaxed eleven defect structures with PBEsol, and then, with r²SCAN, the best at each charge that the defect held. A relaxation stops, often at its first step in the second functional, once it is predicted to gain under 4 meV more in the first or 8 meV in the second, and that gain is counted. One that runs out of steps may have up to 50 meV left. The size correction (after Kumagai and Oba) uses a static permittivity of 43 to 75 by axis.", "Only its likeliest places were calculated, so a lower one may have been missed. Only the nearest neighbours are listed, so longer bonds may be left out.", "The remaining notes are on the crystal's structure and ground state.", "In a wide-gap oxide of Ti, V, Nb, Ta, Mo or W, the gap in r²SCAN is typically 0 to 15% below the measured edge of absorption, by our tests.", "With spin–orbit coupling a gap in r²SCAN is usually too narrow, so it needn't be nearer the real one than the gap without."], "caution": "The crystal's structure or ground state is in some doubt; see the notes after the results.", "values": {"host_band_gap_eV": 6.2, "stable_charges": [1, -1], "transition_levels": [{"charges": "+1/-1", "above_valence_band_eV": 5.07, "below_conduction_band_eV": 1.13}]}, "structure": {"cell": {"a": 6.212, "c": 36.685}, "sites": [["Na", "12c", 0, 0, 0.1655], ["Ta", "6b", 0, 0, 0], ["Ta", "18e", 0.3633, 0, 0.25], ["O", "12c", 0, 0, 0.0939], ["O", "18e", 0.752, 0, 0.25], ["O", "36f", 0.0319, 0.2775, 0.5307]], "relaxed_in": "r²SCAN", "starting_structure": "a measured one from the Crystallography Open Database"}, "ground_state": {"method": "r²SCAN", "program": "our DFT code", "energy_above_hull_meV_per_atom": 0, "magnetic_order": "none"}, "notes_on_the_results": {"notes": ["VASP then ran DD-RSH-CAM on four of the defect's structures and on the perfect cell, with the atoms held. Those are the states that were stable in r²SCAN or might become so, and the hybrid hasn't tested any other charge. The valence-band top is the perfect cell's highest level, moved by r²SCAN's step from its k-point to the true top, and the gap of 6.2 eV is DD-RSH-CAM's by our DFT code. These values leave out spin–orbit coupling, which narrows the ground state's gap by 0.13 eV. DD-RSH-CAM's share of exact exchange falls from 100% at short range to 21% at long range, which is the inverse of the crystal's electronic permittivity, and is half way between at 0.4 Å. Where a band edge is made of d levels whose shell isn't full, DD-RSH-CAM's gap can be far too wide: by 1 to 3 eV in the monoxides from MnO to NiO (Liu et al., 2020, J. Phys.: Condens. Matter 32, 015502). In our tests it is 0.7 eV too wide in TiO₂, whose shell is empty, and in LiCoO₂, whose cobalt has no moment, it is 6.5 eV where HSE06 gives 4.2.", "As the Fermi level rises through the gap, the defect's charge goes from +1 to −1. (+1/−1) lies 5.07 eV above the valence-band top and 1.13 eV below the conduction-band bottom. It takes more than one electron at once (negative U), and there the charge 0 lies 0.62 eV higher.", "Counting from the valence-band top, the study from r²SCAN's energies, in HSE06's gap of 5.0 eV, has (+1/−1) at 4.11 eV. That puts (+1/−1) 0.90 eV below HSE06's conduction-band bottom.", "At a charge of +1, it has 1 O at 0.98 Å. At a charge of −1, it has 1 Ta at 1.72 Å and 1 Na at 2.04 Å.", "The remaining notes are on the crystal's structure and ground state.", "The ground state's band edges weren't searched for again with spin–orbit coupling, so its gap with that may be too wide."]}, "run_times": {"this_property": ["Our DFT code, r²SCAN DFPT permittivity and Born charges with their ground state (34 atoms, 32 k-points, further k-points of its own for the field's response): 20 s on 16 vCPUs (AMD EPYC).", "Our DFT code, RPA@r²SCAN dielectric matrix at one q-point with its ground state (34 atoms, 4 k-points, 1,705 empty bands, 150 eV screening cutoff): 1.8 min on 16 vCPUs (Intel Xeon).", "Our DFT code, DD-RSH-CAM single point (34 atoms, 16 k-points): 38 s on 16 vCPUs (AMD EPYC).", "Our DFT code, r²SCAN single point (34 atoms, 32 k-points): 26 s on 4 vCPUs (Intel Xeon).", "Our DFT code, HSE06 single point (34 atoms, 16 k-points): 34 s on 16 vCPUs (AMD EPYC).", "Our DFT code, r²SCAN single point with band energies (34 atoms, 50 k-points, bands at 4 k-points): 13 s on 4 vCPUs (AMD EPYC).", "Our DFT code, r²SCAN DFPT Γ-point phonons, permittivity and Born charges with their ground state (34 atoms, 32 k-points, further k-points of its own for the field's response): 93 s on 16 vCPUs (AMD EPYC).", "pydefect, finite-size charge corrections, 19 runs: 2 to 4 s each on 4 vCPUs, summing to 46 s.", "Its runs, timed or not, include those on the perfect crystal, and the semilocal search for the defect's structures."]}}